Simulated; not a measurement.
{"formula": "FeRu3", "space_group": "Pmmn", "property": "altermagnetism and spin splitting", "method": {"name": "r²SCAN", "program": "dft", "known_error": "Its classing of a given order agreed with a second analysis for all 137 antiferromagnets in our tests, so it is as sure as the calculated order and structure."}, "notes": ["The remaining notes are on the crystal's structure and ground state.", "r²SCAN puts the magnetic metals Cr, Fe and Co too low in energy beside many of their compounds, so one that has been made can seem unstable, most of all where that element is among its competing phases.", "r²SCAN can give a metal moments that are too large, or that the real one lacks, and can choose the wrong order."], "values": {"is_altermagnet": false, "largest_spin_moment_within_a_sphere_μB": 2.75}, "structure": {"origin_choice": 2, "cell": {"a": 4.241, "b": 5.342, "c": 4.631}, "sites": [["Fe", "2a", 0.25, 0.25, 0.1616], ["Ru", "2b", 0.25, 0.75, 0.1585], ["Ru", "4e", 0.25, 0.5022, 0.6665]], "relaxed_in": "r²SCAN", "starting_structure": "a calculated one from the Alexandria database"}, "ground_state": {"method": "r²SCAN", "program": "dft", "energy_above_hull_meV_per_atom": 85, "magnetic_order": "antiferromagnetic"}, "notes_on_the_results": {"notes": ["In the calculated order, spins are parallel out to 4.24 Å, and opposed in all of the Fe–Fe pairs at 4.63 Å and in none at 5.34 Å. The real crystal's pattern can be another.", "It isn't an altermagnet, since a translation takes one spin's atoms to the other's, which makes the two spins' bands the same at every k-point. None of the orders that were searched is one."]}}